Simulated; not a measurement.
{"formula": "Sr2CoF6", "space_group": "P2_1/c", "property": "surface energy and band edges", "of": {"face": "(1 0 -2)", "termination": "F, with F at 0.41 Å and Sr at 0.73 Å beneath it as cut"}, "method": {"name": "r²SCAN+U (U = 2.3 eV on Co) on a slab, with HSE06 for the band edges that are marked so", "program": "dft", "known_error": "Magnets with a gap are untested, and on ten faces of other crystals ionisation energies were on average 0.8 eV too low in r²SCAN and 0.4 eV off in HSE06, and up to 1.7 and 1.1 too low. No slab in those tests had a U."}, "notes": ["The slab was started in the crystal's magnetic order, and no other was tried at the face.", "The moments are sizes, for each element's outermost atoms, however deep those lie. Each is within a sphere whose radius is about 0.4 of its atom's shortest bond, so a change in that bond at the face changes the value by that alone.", "The cut breaks 12.7 Sr–F (2.47 to 2.60 Å) bonds per nm², for the two new faces together.", "In the slab's middle, the orbitals that have a U started from the crystal's own filling. Near its faces they went on from a thinner slab's, which had started from that too. The free atoms were slightly shaken. The outer ions' other fillings weren't searched, and one may lie lower.", "The slab is bare and stoichiometric. A learned potential (PET-OMat) chose its cut and starting positions, from which r²SCAN+U relaxed it, with its middle held. A reconstruction may have been missed.", "The remaining notes are on the crystal's structure and ground state.", "In our tests on five chlorides and bromides, the gap in r²SCAN with a U was up to 1.5 eV too narrow. We have tested no fluoride, whose gap may be several eV too narrow.", "r²SCAN+U can choose the wrong magnetic order, or give one to a crystal that really has none."], "caution": "Some of these results are doubtful; see the notes after them.", "structure": {"cell": {"a": 5.308, "b": 6.546, "c": 8.975, "beta": 121.91}, "sites": [["Sr", "4e", 0.2831, 0.1047, 0.7388], ["Co", "2a", 0, 0, 0], ["F", "4e", 0.1348, 0.0434, 0.251], ["F", "4e", 0.1964, 0.7148, 0.0627], ["F", "4e", 0.372, 0.1499, 0.0513]], "relaxed_in": "r²SCAN+U (U = 2.3 eV on Co)", "starting_structure": "a calculated one from the Alexandria database", "slab": {"atoms": 90, "thickness_A": 21.0, "surface_cell": {"a": 6.55, "b": 9.62, "gamma": 90.0}}}, "values": {"surface_energy_J_per_m2": 0.38, "ionisation_energy_eV": 6.54, "electron_affinity_eV": 2.64, "ionisation_energy_hse06_eV": 7.05, "electron_affinity_hse06_eV": 1.98, "gap_at_face_eV": 3.91, "tensile_surface_stress_averaged_over_directions_N_per_m": -0.4, "outer_atoms_move_out_from_slab_middle_A": {"F": -0.37}, "moment_within_spheres_of_topmost_atoms_μB": {"Co": 2.59}, "their_moment_within_spheres_in_the_crystal_μB": {"Co": 2.61}}, "ground_state": {"method": "r²SCAN+U", "program": "dft", "energy_above_hull_meV_per_atom": 54, "magnetic_order": "ferromagnetic", "kind_of_order_is_decided_in_this_method": false}, "notes_on_the_results": {"notes": ["In HSE06 the crystal and the slab may have their open shells in different states, so its band edges are less sure.", "The remaining notes are on the crystal's structure and ground state.", "The magnetic order is undecided, since the lowest states are too close to rank with confidence."]}, "run_times": {"this_property": ["The learned potential PET-OMat, first guess at the structure, which DFT may not use (18 atoms): 9 s on 4 vCPUs (AMD EPYC).", "The learned potential PET-OMat, screening and relaxations of candidate slabs, 4 runs: from 82 s (at most 96 atoms, 1 face) to 5.3 min (at most 96 atoms, 13 faces) on 16 vCPUs (AMD EPYC), summing to 11 min.", "r²SCAN+U relaxation in a fixed cell, 11 runs (spin-polarised): from 26 s (18 atoms, 72 k-points, 5 steps) to 9.2 min (72 atoms, 4 k-points, cell with vacuum, 11 steps) on 16 vCPUs, summing to 30 min.", "r²SCAN+U single point, 15 runs (spin-polarised): from 7 s (18 atoms, 4×4×4 k-mesh) to 3.6 min (90 atoms, 12 k-points, cell with vacuum) on 16 vCPUs, summing to 21 min.", "r²SCAN+U single point with band energies, 3 runs (spin-polarised, cell with vacuum): from 2.0 min (54 atoms, 16 k-points, bands at 29 k-points) to 14 min (90 atoms, 12 k-points, bands at 17 k-points) on 16 vCPUs, summing to 20 min.", "r²SCAN+U single point with band energies, 2 runs (18 atoms, bands at 1 k-point, spin-polarised): 24 s (24 k-points) and 28 s (36 k-points) on 4 vCPUs (Intel Xeon).", "HSE06 single point with band energies (18 atoms, 24 k-points, bands at 2 k-points, spin-polarised): 35 s on 16 vCPUs (AMD EPYC).", "HSE06 single point, 3 runs (spin-polarised, cell with vacuum): from 28 min (36 atoms, 6 k-points) to 6.8 h (54 atoms, 4 k-points) on 16 vCPUs, summing to 10 h.", "Together these used 185 vCPU-hours.", "These runs were for 4 cuts of its faces together."]}}